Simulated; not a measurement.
{"formula": "LaCuAgZn3", "space_group": "P-6m2", "property": "Bader charges", "method": {"name": "r²SCAN, with Bader's analysis of the density", "program": "our DFT code", "known_error": "In our tests on over 100 crystals, our DFT code's and VASP's mean charges of an element differed by 0.01 e in the median, and by about 0.3 e at most, in perchlorates, where our DFT code's match a calculation with all the electrons."}, "notes": ["A Bader charge is not an oxidation state: in a salt it's usually smaller, and in an alloy it also counts how the atoms share the space.", "Our own script averages the atoms' charges, and gives any maximum of the density on a bond between two like atoms of a non-metal or metalloid to those atoms.", "Electrons between the atoms, as in an electride, count as an atom's unless the density has a maximum there."], "structure": {"cell": {"a": 5.376, "c": 4.329}, "sites": [["La", "1a", 0, 0, 0], ["Cu", "1c", "1/3", "2/3", 0], ["Ag", "1e", "2/3", "1/3", 0], ["Zn", "3k", 0.4945, 0.5055, 0.5]], "relaxed_in": "r²SCAN", "starting_structure": "a calculated one from the Open Quantum Materials Database"}, "values": {"mean_charges_e": {"La": 1.44, "Cu": -0.38, "Ag": -0.58, "Zn": -0.16}, "mean_basin_volumes_Å3": {"La": 22.6, "Cu": 15.7, "Ag": 19.5, "Zn": 16.8}}, "ground_state": {"method": "r²SCAN", "program": "our DFT code", "energy_above_hull_meV_per_atom": 16, "magnetic_order": "none"}, "run_times": {"this_property": ["Our DFT code, r²SCAN single point with Bader charges (6 atoms, 972 k-points): 30 s on 4 vCPUs (AMD EPYC)."]}}